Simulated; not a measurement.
{"formula": "Ba2Nb2O7", "space_group": "Cmc2_1", "property": "point defect", "of": {"defect": "interstitial O"}, "method": {"name": "DD-RSH-CAM supercell at one k-point, with the atoms held where r²SCAN left them after a search in PBEsol, and corrected for its size", "program": "VASP 6.6.1, with our DFT code for the band gap and the permittivities, and pydefect 0.10.1 for the correction"}, "notes": ["Charges from +4 to −2 were calculated, in a supercell of 88 atoms whose images lie 10.0 Å apart. There, at one mean-value k-point, away from Γ, VASP relaxed 23 defect structures with PBEsol, and then, with r²SCAN, the best at each charge that the defect held. A relaxation stops, often at its first step in the second functional, once it is predicted to gain under 4 meV more in the first or 8 meV in the second, and that gain is counted. One that runs out of steps may have up to 50 meV left. The size correction (after Kumagai and Oba) uses a static permittivity of 25 to 195 by axis.", "Each charge's spin was chosen at a k-point that splits degenerate levels, and in PBEsol unless another came close there, so a higher one may be the true one. Only its likeliest places were calculated, so a lower one may have been missed. Only the nearest neighbours are listed, so longer bonds may be left out.", "The remaining notes are on the crystal's structure and ground state.", "In a wide-gap oxide of Ti, V, Nb, Ta, Mo or W, the gap in r²SCAN is typically 0 to 15% below the measured edge of absorption, by our tests."], "caution": "Some of these results are doubtful; see the notes after them.", "values": {"host_band_gap_eV": 5.45, "stable_charges": null, "transition_levels": [{"charges": "+3/+1", "above_valence_band_eV": null, "below_conduction_band_eV": null}, {"charges": "+1/0", "above_valence_band_eV": 2.47, "below_conduction_band_eV": 2.98}, {"charges": "0/-2", "above_valence_band_eV": 2.98, "below_conduction_band_eV": 2.47}]}, "structure": {"cell": {"a": 4.018, "b": 27.277, "c": 6.019}, "sites": [["Ba", "4a", 0, 0.0514, 0], ["Ba", "4a", 0, 0.2008, 0.4276], ["Nb", "4a", 0, 0.3364, 0.451], ["Nb", "4a", 0, 0.4389, 0.9934], ["O", "4a", 0, 0.0531, 0.5242], ["O", "4a", 0, 0.1527, 0.9833], ["O", "4a", 0, 0.2873, 0.6632], ["O", "4a", 0, 0.2968, 0.2116], ["O", "4a", 0, 0.3906, 0.7828], ["O", "4a", 0, 0.403, 0.2788], ["O", "4a", 0, 0.4941, 0.7899]], "relaxed_in": "r²SCAN", "starting_structure": "a guess, made by putting other elements into another crystal's structure, and relaxing or resizing it with learned potentials"}, "ground_state": {"method": "r²SCAN", "program": "our DFT code", "energy_above_hull_meV_per_atom": 10, "magnetic_order": "none"}, "notes_on_the_results": {"notes": ["VASP then ran DD-RSH-CAM on seven of the defect's structures and on the perfect cell, with the atoms held. Those are the states that were stable in r²SCAN or might become so, and the hybrid hasn't tested any other charge. The valence-band top is the perfect cell's highest level, moved by r²SCAN's step from its k-point to the true top, and the gap of 5.4 eV is DD-RSH-CAM's by our DFT code. DD-RSH-CAM's share of exact exchange falls from 100% at short range to 23% at long range, which is the inverse of the crystal's electronic permittivity, and is half way between at 0.3 Å. Where a band edge is made of d levels whose shell isn't full, DD-RSH-CAM's gap can be far too wide: by 1 to 3 eV in the monoxides from MnO to NiO (Liu et al., 2020, J. Phys.: Condens. Matter 32, 015502). In our tests it is 0.7 eV too wide in TiO₂, whose shell is empty, and in LiCoO₂, whose cobalt has no moment, it is 6.5 eV where HSE06 gives 4.2.", "The study in r²SCAN has these doubts. At a charge of +4, but for the move of the valence-band top to HSE06's, holes are bound hardly more deeply than in the perfect crystal, if at all, and may lie on the host. So that charge isn't counted. Whether a charge more positive than +3 is stable isn't known, since that turns on an energy that this method can't give. The hybrid ran only on its structures, so a level beside a charge of +4 isn't settled here either.", "At a charge of +2 it was run only without spin, between two states that have spin. So a lower state there may have been missed, and the level that skips it isn't settled.", "As the Fermi level rises through the gap, the defect's charge seems to go from +3 to +1, then 0, then −2. (+3/+1) isn't settled, and came out 1.99 eV above the valence-band top and 3.46 eV below the conduction-band bottom. It takes more than one electron at once, but there the charge +2 lies 0.09 eV higher, so near that a negative U isn't shown. (+1/0) lies 2.47 eV above the valence-band top and 2.98 eV below the conduction-band bottom. (0/−2) lies 2.98 eV above the valence-band top and 2.47 eV below the conduction-band bottom. It takes more than one electron at once, but there the charge −1 lies 0.04 eV higher, so near that a negative U isn't shown.", "Counting from the valence-band top, the study from r²SCAN's energies, in HSE06's gap of 4.3 eV, has (+4/+3) at 0.34 eV; (+3/+1) at 1.33 eV; (+1/0) at 1.54 eV; (0/−2) at 2.04 eV. That puts (+4/+3) 3.92 eV, (+3/+1) 2.92 eV, (+1/0) 2.71 eV and (0/−2) 2.22 eV below HSE06's conduction-band bottom. Not all of that study's levels are settled.", "At a charge of −2, it has 2 Nb at 1.91 to 2.25 Å, 1 O at 2.31 Å and 2 Ba at 2.66 Å. At a charge of 0, it has 1 O at 1.50 Å. At a charge of +1, with one unpaired electron and 91% of the atoms' spin on two O, it has 1 O at 1.34 Å. At a charge of +3, with one unpaired electron and 85% of the atoms' spin on two O, it has 2 O at 1.35 to 1.40 Å, and one Ba atom has moved 1.0 Å away from it.", "At a charge of +3, DD-RSH-CAM leaves a force of 4.2 eV/Å, net of any in the perfect cell, on an atom, so that state might gain up to some tenths of an eV by relaxing."], "on_the_method": {"known_error": "This sort of defect wasn't checked systematically, but donors' levels deeper than 0.1 eV were 0.4 eV from measured ones on average, and anion vacancies' 0.2 eV."}}, "run_times": {"this_property": ["Our DFT code, r²SCAN DFPT permittivity and Born charges with their ground state (22 atoms, 40 k-points, further k-points of its own for the field's response): 29 s on 16 vCPUs (AMD EPYC).", "Our DFT code, RPA@r²SCAN dielectric matrix at one q-point with its ground state (22 atoms, 6 k-points, 1,376 empty bands, 150 eV screening cutoff): 2.4 min on 16 vCPUs (AMD EPYC).", "Our DFT code, DD-RSH-CAM single point (22 atoms, 36 k-points): 2.1 min on 16 vCPUs (AMD EPYC).", "Our DFT code, r²SCAN single point (22 atoms, 40 k-points): 19 s on 4 vCPUs (AMD EPYC).", "Our DFT code, HSE06 single point (22 atoms, 36 k-points): 82 s on 16 vCPUs (AMD EPYC).", "Our DFT code, r²SCAN single point with band energies (22 atoms, 100 k-points, bands at 4 k-points): 35 s on 4 vCPUs (AMD EPYC).", "Our DFT code, r²SCAN DFPT Γ-point phonons, permittivity and Born charges with their ground state (22 atoms, 40 k-points, further k-points of its own for the field's response): 1.8 min on 16 vCPUs (AMD EPYC).", "Our DFT code, r²SCAN DFPT Γ-point phonons with their ground state (22 atoms, 120 k-points): 3.3 min on 16 vCPUs (AMD EPYC).", "pydefect, finite-size charge corrections, 30 runs: 2 to 4 s each on 4 vCPUs, summing to 90 s.", "Its runs, timed or not, include those on the perfect crystal, and the semilocal search for the defect's structures."]}}